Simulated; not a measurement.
{"formula": "BiMgRuO6", "space_group": "P-31c", "property": "Bader charges", "method": {"name": "r²SCAN, with Bader's analysis of the density", "program": "our DFT code", "known_error": "In our tests on over 100 crystals, our DFT code's and VASP's mean charges of an element differed by 0.01 e in the median, and by about 0.3 e at most, in perchlorates, where our DFT code's match a calculation with all the electrons."}, "notes": ["A Bader charge is not an oxidation state: in a salt it's usually smaller, and in an alloy it also counts how the atoms share the space.", "Our own script averages the atoms' charges, and gives any maximum of the density on a bond between two like atoms of a non-metal or metalloid to those atoms.", "The values leave out spin–orbit coupling.", "The remaining notes are on the crystal's structure and ground state.", "The magnetic orders were compared without spin–orbit coupling, which is strong on Ru, and can change which is lowest.", "r²SCAN can choose the wrong magnetic order, or give one to a crystal that really has none."], "caution": "The crystal's structure or ground state is in some doubt; see the notes after the results.", "values": {"mean_charges_e": {"Bi": 2.52, "Mg": 1.78, "Ru": 2.15, "O": -1.08}, "mean_basin_volumes_Å3": {"Bi": 13.1, "Mg": 5.1, "Ru": 9.7, "O": 13.2}}, "structure": {"cell": {"a": 5.284, "c": 8.852}, "sites": [["Bi", "2c", "1/3", "2/3", 0.25], ["Mg", "2b", 0, 0, 0], ["Ru", "2d", "2/3", "1/3", 0.25], ["O", "12i", 0.0273, 0.3596, 0.629]], "relaxed_in": "r²SCAN", "starting_structure": "a calculated one from the Alexandria database"}, "ground_state": {"method": "r²SCAN", "program": "our DFT code", "energy_above_hull_meV_per_atom": 80, "magnetic_order": "antiferromagnetic", "kind_of_order_is_decided_in_this_method": false}, "notes_on_the_results": {"notes": ["The remaining notes are on the crystal's structure and ground state.", "The magnetic order is undecided, since the states that were compared may fill their orbitals differently.", "The ground state's band edges weren't searched for again with spin–orbit coupling, so its gap with that may be too wide.", "Without a U, the gap in r²SCAN of a compound with moments on an open d shell can be several times too narrow."]}, "run_times": {"this_property": ["Our DFT code, r²SCAN single point with Bader charges (36 atoms, 96 k-points, spin-polarised): 1.9 min on 16 vCPUs (Intel Xeon)."]}}